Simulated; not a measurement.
{"formula": "CdSnAs2", "space_group": "I-42d", "property": "core-level binding energy in X-ray photoemission", "of": {"line": "Cd 3d5/2"}, "method": {"name": "HSE06 without the valence electrons' spin–orbit coupling, with a core electron taken out of one atom in a supercell of 64 atoms, and the valence electrons relaxed (ΔSCF)", "program": "The DFT code for the core holes in HSE06, with its own PAW data, and the DFT code for the rest", "known_error": "In our tests without moments, this calculation in HSE06 put 15 measured lines of elements past Ti too low by 0.4 to 2.8 eV, so only differences between one element's crystals should be set against measurements. None of those tests took the electron out of a crystal that is treated as having no gap, as is done here."}, "notes": ["The energies are the calculation's own, with no measured line to set their scale. In the supercell, the DFT code's search for a lower state of the electrons was off. Satellites, vibrations and surfaces are left out."], "caution": "The crystal's structure or ground state is in some doubt; see the notes after the results.", "values": {"binding_energy_from_the_fermi_level_eV": 402.25, "counted_from": "the Fermi level"}, "structure": {"cell": {"a": 6.116, "c": 11.964}, "sites": [["Cd", "4a", 0, 0, 0], ["Sn", "4b", 0, 0, 0.5], ["As", "8d", 0.2541, 0.25, 0.125]], "relaxed_in": "r²SCAN+rVV10", "starting_structure": "a calculated one from the Materials Project"}, "ground_state": {"method": "r²SCAN+rVV10", "program": "dft", "energy_above_hull_meV_per_atom": 0, "magnetic_order": "none"}, "notes_on_the_results": {"notes": ["The same calculation in plain r²SCAN gives 404.57 eV. Part of that difference is the core's own, and alike in all of the element's crystals.", "In rigid bands the hole's electron would lie 1.00 eV above the Fermi level on average, so it was taken out of the supercell. The charged supercell's potential is aligned by the far atoms, with no other correction for its images. The crystal may not screen that charge fully, which would leave the energy a little too low. We haven't tested the supercell's size in HSE06. In HSE06 its levels on this calculation's k-points leave a gap of 0.3 eV. The Fermi level's place within it is set by the smearing, so an energy that is counted from it is uncertain by up to that much.", "With the hole, the DFT code held the valence electrons' net moment at zero.", "The remaining notes are on the crystal's structure and ground state.", "The ground state's bands, in r²SCAN+rVV10, touch or overlap only slightly, and that functional can close a real gap."]}, "run_times": {"this_property": ["HSE06 single point (8 atoms, 128 k-points): 61 s on 16 vCPUs (Intel Xeon).", "r²SCAN+rVV10 single point (8 atoms, 128 k-points): 7 s on 4 vCPUs (AMD EPYC).", "r²SCAN single point (8 atoms, 128 k-points): 6 s on 4 vCPUs (AMD EPYC).", "HSE06 ΔSCF core-level binding energy from a ground state and a spin-polarised core-hole run (64 atoms, 16 k-points): 11 min on 16 vCPUs (Intel Xeon).", "r²SCAN ΔSCF core-level binding energy from a ground state and a spin-polarised core-hole run (64 atoms, 16 k-points): 4.7 min on 16 vCPUs (Intel Xeon).", "Together these used 4.4 vCPU-hours."]}}